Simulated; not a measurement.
{"material": "amorphous SiO₂/largely crystalline HfO₂ with an oxide layer of 75% Lu and 25% Zr", "family": "dipole layers between amorphous silica and largely crystalline hafnia", "design": {"dopant": "Lu", "codopant": "Zr", "share": 25}, "added_cations_1e14_per_cm2": {"Lu": 5.44, "Zr": 1.81}, "method": "Learned potentials made this structure. NEP89 quenched the two films, and PET-MAD relaxed them, and then, with every mass set to 25 u, melted the middle of the stack at 5000 K, held it at 3200 K for 4.5 ps, cooled it to 1400 K in 9 ps and then to 100 K, and relaxed it. r²SCAN at 500 eV (PAW, Γ point, dipole correction) then relaxed it for up to 12 steps, towards 0.12 eV/Å. Atoms tagged 0 stayed where the potentials put them, and those tagged 2 moved as one body. The undoped stacks' and crystalline oxides' values were calculated beforehand in the DFT code, with the same PAW files. A threshold shift is the vacuum step of a blank, which is the same stack with a layer of HfO₂, less this stack's.", "check_against_measurements": "This method missed its check: for six elements, differences between mean shifts were 0.32 V off, where 0.25 was allowed and predicting no change gives 0.44. That supports a large change's direction, and not its size. The other quantities are unchecked. No measured shift was compared for Lu. No measured shift was compared for Zr.", "limits": "There is no silicon channel, gate metal or fixed charge, and the layer was put at the interface by hand. The potentials have no explicit long-range electrostatics. PET-MAD's energies favour large dipoles more than r²SCAN's do, so it probably exaggerates differences between layers. The slab's free faces can set its gap. The melt's height is fixed by an assumed volume for each oxide, which the added thickness mostly repeats.", "note": "This is one small glass. Its step scatters from glass to glass by 0.6 to 1.2 V, depending on the layer, so only the mean of many is a prediction. A state's shares are as the DFT code divides it among the atoms, and another division would give other shares.", "zero_of_the_shifts": "The blank only adds HfO₂ to HfO₂, which should shift nothing, yet its vacuum step lies 0.26 ± 0.05 V from that of the stack with no layer, for an unknown cause. So the zero of these shifts is unsure by about that much, and those from the blank were mostly more negative than the measured ones. This layer's mean shift is negative from the blank and positive from the stack with no layer, so the calculation doesn't show which way it moves a threshold.", "threshold_shift_of_all_cells_V": {"mean": -0.255, "standard_error": 0.071, "cells": 127, "mean_from_the_stack_with_no_layer": 0.009}, "r2SCAN": {"vacuum_step_hafnia_less_silica_eV": -0.841, "slab_gap_eV": 4.156, "highest_filled_state_shares": {"Si": 0.0, "O": 0.95, "Hf": 0.05, "Lu": 0.0, "Zr": 0.0}, "lowest_empty_state_shares": {"Si": 0.02, "O": 0.48, "Hf": 0.44, "Lu": 0.04, "Zr": 0.02}, "threshold_shift_V": -0.764, "largest_force_left_eV_per_angstrom": 0.118, "dopants": {"Lu": {"effective_coordination_number": 4.98, "oxygen_bond_angstrom": 2.18, "share_of_its_oxygens_on_Si": 0.44, "share_of_its_oxygens_on_Hf": 0.56}, "Zr": {"effective_coordination_number": 5.35, "oxygen_bond_angstrom": 2.095, "share_of_its_oxygens_on_Si": 0.09, "share_of_its_oxygens_on_Hf": 0.64}}, "Si_O_Si_bridges": 41, "oxygens_on_one_Si": 14, "O_O_bonds": 0}, "structure_from_the_learned_potentials": {"cell_angstrom": [10.5, 10.5, 29.0], "elements": "Si Si O O Si O O Si O Si Si Si O O O O Si Si O O O O Si O O O O O Si O Si O O O O O Si O Si O Si O O O O O O O O O Si O Si Si Si Si O Si O O O O O Si Si O O O O O O Si O Hf O Hf O O O O O O O O O Hf O Hf Hf O O O O O O Hf Hf O Hf Hf O O O O O O Hf Hf O Hf Hf Hf O O Hf O Hf O O Hf O Hf O O Hf Hf O Hf O O O O O O Hf O O O O Hf O Hf O O O O O O O Lu O Lu O O O Zr O Lu Zr O O O Lu Lu Lu", "tags": "011000010001101000101101010110100101011010111000000101110001111011010101222121111121211212211212111121122221112122212222222212112221112211221111111111111111111111111", "positions_angstrom": [[4.136, 7.156, 6.374], [8.4, 9.53, 12.692], [7.855, 2.448, 11.349], [8.192, 3.64, 8.692], [0.783, 10.255, 6.026], [3.46, 0.611, 9.058], [5.888, 6.121, 8.592], [4.175, 6.252, 11.622], [10.328, 5.417, 7.971], [1.398, 2.364, 6.519], [1.23, 7.497, 5.945], [4.192, 9.775, 15.482], [9.274, 9.645, 11.358], [1.045, 3.868, 6.095], [4.8, 2.444, 10.439], [9.166, 0.664, 8.891], [3.33, 0.616, 7.45], [4.938, 7.411, 8.989], [2.733, 9.031, 15.477], [4.761, 0.127, 6.911], [1.669, 1.085, 13.938], [9.248, 6.138, 14.398], [5.347, 4.935, 7.57], [3.257, 0.82, 11.866], [4.253, 4.158, 8.479], [7.53, 8.15, 12.885], [7.31, 9.97, 7.127], [1.202, 6.316, 10.014], [0.022, 9.325, 10.389], [4.71, 5.647, 6.255], [8.604, 3.514, 10.333], [0.608, 2.029, 7.9], [0.932, 1.259, 5.39], [2.468, 2.757, 10.055], [3.703, 7.352, 7.932], [3.729, 4.906, 10.903], [5.804, 9.42, 7.195], [2.123, 3.914, 19.363], [0.342, 6.216, 14.025], [8.168, 1.87, 6.745], [10.478, 1.529, 9.301], [9.794, 10.191, 6.622], [7.414, 0.326, 12.864], [4.204, 0.37, 14.271], [2.784, 6.807, 12.247], [0.265, 6.257, 5.501], [1.03, 7.616, 7.574], [5.348, 8.243, 6.127], [2.071, 10.156, 7.044], [5.714, 8.797, 8.699], [7.937, 3.423, 7.118], [10.099, 2.792, 10.231], [8.584, 0.428, 7.369], [3.458, 1.463, 10.416], [3.833, 3.671, 9.927], [1.383, 7.072, 11.45], [6.418, 3.913, 6.942], [10.377, 4.962, 6.408], [2.784, 7.264, 5.517], [4.653, 7.37, 10.568], [1.263, 8.672, 11.23], [8.457, 4.934, 11.097], [8.936, 2.178, 13.965], [0.256, 6.779, 8.739], [3.222, 1.343, 13.437], [5.244, 8.578, 15.212], [2.973, 2.084, 6.821], [9.96, 8.09, 9.416], [0.846, 8.879, 5.175], [0.179, 6.709, 12.463], [8.918, 4.305, 6.164], [7.655, 1.984, 12.913], [3.458, 0.226, 23.761], [10.078, 7.224, 22.298], [5.944, 1.974, 21.998], [5.882, 3.754, 18.63], [5.942, 5.473, 22.005], [4.647, 7.22, 20.142], [7.213, 2.308, 17.837], [3.588, 2.913, 13.673], [7.278, 3.752, 20.079], [9.757, 2.008, 18.11], [0.693, 8.972, 22.005], [9.837, 5.635, 18.045], [0.69, 5.474, 22.011], [8.537, 5.449, 19.702], [4.691, 2.169, 18.251], [2.165, 1.975, 23.39], [5.063, 4.297, 14.065], [8.706, 3.723, 23.766], [8.667, 1.979, 21.802], [7.627, 7.305, 16.498], [4.227, 0.147, 19.974], [3.42, 1.981, 21.806], [9.53, 3.751, 16.138], [10.078, 3.724, 22.295], [3.306, 2.062, 19.687], [1.591, 3.115, 16.538], [8.487, 2.086, 19.715], [6.005, 0.504, 17.952], [5.943, 8.973, 22.002], [9.3, 9.474, 14.06], [9.555, 8.862, 18.28], [3.418, 8.972, 21.809], [3.456, 3.723, 23.764], [8.664, 5.473, 21.809], [2.164, 5.472, 23.394], [0.532, 7.342, 18.63], [7.256, 5.131, 17.914], [8.118, 9.057, 19.711], [2.164, 8.972, 23.393], [0.295, 0.137, 18.29], [8.706, 0.226, 23.756], [8.705, 7.224, 23.768], [7.413, 8.972, 23.39], [9.894, 7.07, 20.231], [10.081, 0.224, 22.289], [6.265, 3.722, 23.816], [3.415, 5.473, 21.808], [7.415, 1.975, 23.386], [3.455, 7.223, 23.763], [4.831, 0.224, 22.291], [6.268, 0.226, 23.816], [1.015, 3.722, 23.822], [3.295, 5.536, 19.629], [7.413, 5.472, 23.393], [9.852, 3.758, 20.092], [2.957, 6.976, 16.112], [1.018, 0.225, 23.816], [1.015, 7.226, 23.825], [6.265, 7.224, 23.818], [0.752, 0.248, 9.978], [1.716, 1.347, 18.887], [1.659, 9.122, 18.441], [4.827, 3.723, 22.29], [8.667, 8.97, 21.808], [3.934, 7.84, 17.699], [1.84, 6.107, 17.535], [0.693, 1.976, 22.002], [4.828, 7.222, 22.292], [4.651, 5.287, 18.156], [3.442, 8.759, 19.496], [4.546, 3.789, 20.233], [6.895, 5.043, 14.748], [1.08, 7.323, 14.969], [7.24, 0.484, 19.743], [2.085, 7.167, 19.944], [1.072, 4.815, 14.04], [6.424, 9.096, 18.492], [7.741, 6.012, 12.772], [9.765, 0.252, 20.112], [0.654, 2.95, 14.697], [7.209, 0.157, 16.322], [4.403, 10.492, 16.895], [5.361, 5.772, 12.639], [0.56, 3.73, 17.981], [7.401, 7.126, 19.736], [8.642, 1.712, 16.159], [8.309, 5.42, 16.145], [6.368, 2.783, 13.51], [4.028, 5.555, 15.252], [10.451, 0.354, 16.269], [5.998, 7.075, 18.049], [0.813, 9.722, 14.73], [7.307, 8.862, 15.201]]}, "structure_after_r2SCAN": {"cell_angstrom": [10.5, 10.5, 29.0], "elements": "Si Si O O Si O O Si O Si Si Si O O O O Si Si O O O O Si O O O O O Si O Si O O O O O Si O Si O Si O O O O O O O O O Si O Si Si Si Si O Si O O O O O Si Si O O O O O O Si O Hf O Hf O O O O O O O O O Hf O Hf Hf O O O O O O Hf Hf O Hf Hf O O O O O O Hf Hf O Hf Hf Hf O O Hf O Hf O O Hf O Hf O O Hf Hf O Hf O O O O O O Hf O O O O Hf O Hf O O O O O O O Lu O Lu O O O Zr O Lu Zr O O O Lu Lu Lu", "tags": "011000010001101000101101010110100101011010111000000101110001111011010101222121111121211212211212111121122221112122212222222212112221112211221111111111111111111111111", "positions_angstrom": [[4.136, 7.156, 6.374], [8.147, 9.318, 12.451], [7.709, 2.276, 11.143], [8.192, 3.64, 8.692], [0.783, 10.255, 6.026], [3.46, 0.611, 9.058], [5.888, 6.121, 8.592], [3.993, 6.201, 11.548], [10.328, 5.417, 7.971], [1.398, 2.364, 6.519], [1.23, 7.497, 5.945], [3.945, 9.272, 15.18], [9.135, 9.61, 11.223], [1.045, 3.868, 6.095], [4.635, 2.529, 10.531], [9.166, 0.664, 8.891], [3.33, 0.616, 7.45], [4.938, 7.411, 8.989], [2.517, 8.469, 15.04], [4.761, 0.127, 6.911], [1.398, 0.711, 13.726], [8.89, 5.83, 14.155], [5.347, 4.935, 7.57], [3.111, 0.651, 11.73], [4.253, 4.158, 8.479], [7.31, 7.915, 12.545], [7.31, 9.97, 7.127], [1.136, 6.334, 10.047], [-0.054, 9.313, 10.352], [4.71, 5.647, 6.255], [8.548, 3.399, 10.299], [0.608, 2.029, 7.9], [0.932, 1.259, 5.39], [2.345, 2.708, 9.958], [3.703, 7.352, 7.932], [3.377, 4.961, 10.755], [5.804, 9.42, 7.195], [1.783, 3.397, 19.07], [-0.002, 5.958, 13.936], [8.168, 1.87, 6.745], [10.489, 1.513, 9.3], [9.794, 10.191, 6.622], [7.134, 0.089, 12.558], [3.938, -0.004, 14.098], [2.687, 6.826, 12.261], [0.265, 6.257, 5.501], [1.03, 7.616, 7.574], [5.348, 8.243, 6.127], [2.071, 10.156, 7.044], [5.714, 8.797, 8.699], [7.937, 3.423, 7.118], [10.069, 2.745, 10.254], [8.584, 0.428, 7.369], [3.369, 1.461, 10.398], [3.667, 3.686, 9.876], [1.274, 7.079, 11.49], [6.418, 3.913, 6.942], [10.377, 4.962, 6.408], [2.784, 7.264, 5.517], [4.587, 7.323, 10.552], [1.125, 8.675, 11.292], [8.374, 4.787, 11.09], [8.706, 1.855, 13.7], [0.256, 6.779, 8.739], [2.966, 1.01, 13.325], [5.094, 8.202, 14.845], [2.973, 2.084, 6.821], [9.929, 8.085, 9.356], [0.846, 8.879, 5.175], [0.072, 6.728, 12.496], [8.918, 4.305, 6.164], [7.421, 1.721, 12.663], [3.08, -0.207, 23.413], [9.7, 6.791, 21.95], [5.566, 1.542, 21.649], [5.529, 3.31, 18.317], [5.564, 5.041, 21.657], [4.266, 6.786, 19.78], [6.902, 1.902, 17.522], [3.284, 2.577, 13.603], [6.926, 3.317, 19.77], [9.478, 1.593, 17.81], [0.315, 8.539, 21.657], [9.457, 5.249, 17.698], [0.312, 5.042, 21.663], [8.158, 5.027, 19.383], [4.357, 1.718, 17.898], [1.787, 1.542, 23.041], [4.793, 3.959, 13.838], [8.329, 3.29, 23.418], [8.289, 1.547, 21.454], [7.336, 6.898, 16.278], [3.939, -0.301, 19.663], [3.042, 1.548, 21.457], [9.255, 3.372, 15.842], [9.7, 3.291, 21.946], [2.979, 1.603, 19.357], [1.262, 2.652, 16.264], [8.147, 1.664, 19.371], [5.669, 0.068, 17.642], [5.565, 8.54, 21.654], [9.003, 9.21, 13.84], [9.197, 8.435, 17.959], [3.041, 8.539, 21.461], [3.078, 3.291, 23.416], [8.287, 5.04, 21.461], [1.786, 5.04, 23.046], [0.171, 6.908, 18.304], [6.901, 4.696, 17.622], [7.758, 8.625, 19.381], [1.786, 8.54, 23.045], [-0.047, -0.313, 17.988], [8.329, -0.206, 23.408], [8.327, 6.791, 23.42], [7.035, 8.54, 23.042], [9.529, 6.648, 19.886], [9.703, -0.208, 21.941], [5.887, 3.29, 23.467], [3.037, 5.04, 21.46], [7.037, 1.542, 23.038], [3.077, 6.79, 23.414], [4.453, -0.208, 21.943], [5.89, -0.207, 23.467], [0.637, 3.29, 23.473], [2.903, 5.099, 19.251], [7.035, 5.04, 23.044], [9.501, 3.359, 19.729], [2.564, 6.48, 15.892], [0.64, -0.208, 23.468], [0.637, 6.793, 23.477], [5.887, 6.792, 23.47], [0.733, 0.214, 9.965], [1.431, 0.737, 18.673], [1.311, 8.635, 18.008], [4.449, 3.291, 21.942], [8.289, 8.537, 21.459], [3.568, 7.347, 17.371], [1.523, 5.495, 17.388], [0.315, 1.543, 21.654], [4.45, 6.789, 21.944], [4.297, 4.826, 17.804], [3.071, 8.339, 19.15], [4.195, 3.36, 19.884], [6.555, 4.675, 14.583], [0.573, 6.938, 15.115], [6.895, 0.062, 19.402], [1.717, 6.766, 19.621], [0.77, 4.581, 13.861], [6.076, 8.658, 18.169], [7.382, 5.781, 12.607], [9.399, -0.184, 19.783], [0.38, 2.633, 14.397], [6.916, -0.231, 16.043], [4.064, 9.913, 16.648], [5.138, 5.502, 12.463], [0.244, 3.387, 17.677], [7.031, 6.694, 19.433], [8.369, 1.313, 15.878], [8.019, 5.029, 15.931], [6.113, 2.48, 13.245], [3.692, 5.2, 14.953], [10.149, -0.062, 15.987], [5.645, 6.634, 17.744], [0.551, 9.33, 14.488], [7.133, 8.475, 14.986]]}, "run_times": ["melt and quench of 2 cells with the learned potential PET-MAD, 64 runs (165 atoms): 2,137 to 4,841 s each on 4 vCPUs (AMD EPYC, Intel Xeon).", "r²SCAN relaxation, 127 runs (165 atoms): 140 to 736 s each on 16 vCPUs (AMD EPYC, Intel Xeon).", "HSE06 single point, 4 runs (165 atoms): 404 to 910 s each on 16 vCPUs (AMD EPYC, Intel Xeon)."]}